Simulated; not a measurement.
{"formula": "BaAlSn", "space_group": "P6_3/mmc", "property": "Mössbauer parameters", "of": {"nucleus": "119Sn"}, "method": {"name": "r²SCAN", "program": "dft", "known_error": "In our tests its isomer shifts missed 27 measured ones by 0.12 mm/s on average, and its splittings were typically a quarter off, and too large for tin(II)."}, "notes": ["The parameters are for atoms at rest. Velocities are for the γ ray of 23.87 keV. The splitting has the sign of eQVzz, for the excited level's tabulated quadrupole moment Q of −132 mb (Stone, IAEA, INDC(NDS)-0833, 2021).", "The isomer shift is against CaSnO₃ or SnO₂, from the density at the nucleus by a straight line that is fitted to the measured shifts of 27 sites. How well it ranks similar crystals hasn't been tested.", "Spin–orbit coupling is left out, which can move the gradients at and beside Sn. In our tests it moved some heavy elements' by next to nothing, and Bi's in Bi₂Se₃ by over half."], "structure": {"cell": {"a": 4.646, "c": 20.922}, "sites": [["Ba", "2a", 0, 0, 0], ["Ba", "2b", 0, 0, 0.25], ["Al", "4f", "1/3", "2/3", 0.1404], ["Sn", "4f", "1/3", "2/3", 0.6169]], "relaxed_in": "r²SCAN", "starting_structure": "a calculated one from the Alexandria database"}, "values": {"sites": {"Sn": {"isomer_shift_mm_per_s": 1.81, "quadrupole_splitting_mm_per_s": 0.31, "Vzz_1e21_V_per_m2": -3.7, "asymmetry": 0, "Vzz_axis": "along c"}}}, "ground_state": {"method": "r²SCAN", "program": "dft", "energy_above_hull_meV_per_atom": 8, "magnetic_order": "none"}, "notes_on_the_results": {"notes": ["By Löwdin's projections, Sn's valence shell holds 1.25 s and 2.98 p electrons, of which the p orbital along the axis of Vzz holds 1.09 electrons, and the two across it 0.95 each on average. These counts move charge from anions to cations, so they compare only between sites with like neighbours, and to about 0.03 electron. In our tests an imbalance of under 0.2 electron followed the gradient poorly. In a few test crystals an s electron was worth about +3.6 mm/s of shift, and a p electron −0.4."]}, "run_times": {"this_property": ["r²SCAN single point with electric field gradients (12 atoms, 588 k-points): 8 s on 16 vCPUs (AMD EPYC).", "r²SCAN single point with electric field gradients (12 atoms, 363 k-points): 19 s on 4 vCPUs (AMD EPYC).", "r²SCAN single point (12 atoms, 363 k-points): 26 s on 4 vCPUs (AMD EPYC).", "Together these used 5.1 vCPU-minutes."]}}